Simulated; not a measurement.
{"material": "amorphous SiO₂/largely crystalline HfO₂ with an oxide layer of 75% Dy and 25% B", "family": "dipole layers between amorphous silica and largely crystalline hafnia", "design": {"dopant": "Dy", "codopant": "B", "share": 25}, "added_cations_1e14_per_cm2": {"B": 1.81, "Dy": 5.44}, "method": "Learned potentials made this structure. NEP89 quenched the two films, and PET-MAD relaxed them, and then, with every mass set to 25 u, melted the middle of the stack at 5000 K, held it at 3200 K for 4.5 ps, cooled it to 1400 K in 9 ps and then to 100 K, and relaxed it. r²SCAN in our DFT code at 500 eV (PAW, Γ point, dipole correction) then relaxed it for up to 12 steps, towards 0.12 eV/Å. Atoms tagged 0 stayed where the potentials put them, and those tagged 2 moved as one body. The undoped stacks' and crystalline oxides' values were calculated beforehand in our DFT code, with the same PAW files. A threshold shift is the vacuum step of a blank, which is the same stack with a layer of HfO₂, less this stack's. The learned potential is poor for open 4f shells, so it melted Y in place of Dy, and only the DFT relaxation tells the two apart. There Dy is trivalent, with its 4f electrons held in the core, so their levels are left out of the gap.", "check_against_measurements": "This method missed its check: for six elements, differences between mean shifts were 0.32 V off, where 0.25 was allowed and predicting no change gives 0.44. That supports a large change's direction, and not its size. The other quantities are unchecked. No measured shift was compared for B. Measured with Dy alone, in other stacks: about −0.25 V from a 1 nm cap, of which an unknown share reached the interface (Van Elshocht et al., Journal of Vacuum Science and Technology B 27, 209, 2009).", "limits": "There is no silicon channel, gate metal or fixed charge, and the layer was put at the interface by hand. The potentials have no explicit long-range electrostatics. PET-MAD's energies favour large dipoles more than r²SCAN's do, so it probably exaggerates differences between layers. The slab's free faces can set its gap. The melt's height is fixed by an assumed volume for each oxide, which the added thickness mostly repeats.", "note": "This is one small glass. Its step scatters from glass to glass by 0.6 to 1.2 V, depending on the layer, so only the mean of many is a prediction. A state's shares are as our DFT code divides it among the atoms, and another division would give other shares.", "caution": "Some of these results are doubtful; see the notes after them.", "zero_of_the_shifts": "The blank only adds HfO₂ to HfO₂, which should shift nothing, yet its vacuum step lies 0.26 ± 0.05 V from that of the stack with no layer, for an unknown cause. So the zero of these shifts is unsure by about that much, and those from the blank were mostly more negative than the measured ones. This layer's mean shift is negative from the blank and positive from the stack with no layer, so the calculation doesn't show which way it moves a threshold.", "threshold_shift_of_all_cells_V": {"mean": -0.259, "standard_error": 0.069, "cells": 128, "mean_from_the_stack_with_no_layer": 0.006}, "r2SCAN": {"vacuum_step_hafnia_less_silica_eV": -1.563, "slab_gap_eV": 3.92, "highest_filled_state_shares": {"O": 0.96, "Si": 0.0, "Hf": 0.03, "Dy": 0.01, "B": 0.0}, "lowest_empty_state_shares": {"O": 0.4, "Si": 0.0, "Hf": 0.59, "Dy": 0.0, "B": 0.0}, "threshold_shift_V": 0.418, "largest_force_left_eV_per_angstrom": 0.076, "dopants": {"B": {"effective_coordination_number": 2.95, "oxygen_bond_angstrom": 1.373, "share_of_its_oxygens_on_Si": 0.33, "share_of_its_oxygens_on_Hf": 0.33}, "Dy": {"effective_coordination_number": 5.33, "oxygen_bond_angstrom": 2.265, "share_of_its_oxygens_on_Si": 0.5, "share_of_its_oxygens_on_Hf": 0.42}}, "Si_O_Si_bridges": 40, "oxygens_on_one_Si": 16, "O_O_bonds": 0}, "structure_from_the_learned_potentials": {"cell_angstrom": [10.5, 10.5, 29.0], "elements": "O O O O O O O O O Si O O Si Si O Si Si Si O O O O O O O Si O O O O O Si O O O O O O O O O O Si Si Si O Si O O O Si O O O Si Si O O Si Si Si O Si O Si Si O O Si O Si Si O Hf O O Hf Hf Hf O O Hf Hf O O O O Hf O O O O Hf Hf Hf Hf Hf O O O O Hf Hf O O O Hf O Hf O O O Hf Hf O O Hf O O Hf O Hf O O O Hf Hf O O O O O O Hf O O O O O O O O O O Dy O O O O O O Dy Dy O Dy Dy O O Dy O O B B O", "tags": "01101110110101000101001000100111001000011100110111111101000100000100111121112212122111121122111111222112222212221121222222121221111122122212111111111111111111111111", "positions_angstrom": [[2.528, 2.356, 7.772], [2.333, 6.282, 10.63], [5.543, 4.358, 12.637], [9.384, 2.866, 5.499], [9.936, 3.885, 13.328], [1.195, 2.14, 10.074], [6.735, 10.089, 13.896], [5.701, 1.542, 8.157], [4.169, 1.014, 10.069], [3.049, 7.336, 9.626], [9.777, 0.232, 5.769], [9.707, 7.993, 10.316], [1.121, 2.605, 8.546], [6.222, 2.924, 12.445], [4.651, 5.591, 5.229], [5.046, 5.304, 8.383], [5.757, 1.38, 6.544], [9.417, 9.537, 9.832], [10.267, 6.33, 7.584], [9.23, 5.416, 9.822], [6.161, 8.542, 7.887], [0.676, 4.146, 8.389], [1.43, 7.492, 12.803], [8.3, 8.687, 6.217], [2.06, 7.514, 8.37], [2.782, 2.344, 6.153], [5.508, 9.13, 10.349], [6.246, 7.569, 5.444], [6.214, 5.723, 7.352], [7.806, 9.73, 9.95], [10.322, 0.031, 10.719], [8.667, 6.751, 10.585], [2.756, 3.814, 5.465], [6.211, 10.37, 6.07], [6.176, 2.279, 10.934], [10.495, 1.789, 7.704], [9.468, 9.701, 8.223], [2.093, 6.323, 6.06], [4.251, 1.66, 5.931], [3.905, 6.814, 12.673], [4.188, 10.477, 14.784], [4.32, 10.067, 12.335], [6.706, 8.83, 6.39], [8.045, 3.649, 6.085], [2.432, 6.297, 12.254], [0.187, 3.253, 15.986], [3.29, 5.213, 6.048], [6.706, 6.098, 15.376], [1.217, 1.525, 12.678], [4.508, 6.62, 9.254], [9.155, 2.922, 16.262], [5.228, 3.879, 9.24], [5.446, 1.819, 13.451], [8.42, 6.476, 12.17], [1.117, 7.121, 7.099], [4.214, 9.993, 10.687], [1.428, 1.684, 5.504], [7.371, 4.934, 5.257], [9.78, 4.975, 8.351], [0.35, 1.487, 11.325], [6.162, 5.963, 5.746], [6.855, 2.518, 6.109], [9.676, 9.382, 6.652], [8.59, 4.231, 7.525], [10.389, 1.69, 6.073], [6.701, 8.644, 9.437], [3.717, 4.89, 7.578], [0.492, 8.458, 6.407], [8.156, 5.725, 16.044], [7.232, 7.167, 9.903], [5.272, 2.227, 9.578], [5.256, 0.168, 13.559], [3.448, 9.057, 23.771], [1.663, 1.593, 19.699], [10.48, 0.244, 20.12], [5.409, 3.067, 17.813], [1.699, 2.656, 23.341], [1.699, 7.905, 23.338], [5.567, 7.486, 16.443], [6.95, 6.616, 23.707], [1.889, 6.832, 15.337], [3.448, 5.241, 22.24], [5.199, 7.904, 23.339], [3.296, 8.101, 16.702], [6.951, 7.898, 19.89], [4.4, 0.604, 17.954], [8.686, 2.968, 17.89], [10.452, 10.492, 22.24], [8.766, 0.377, 18.255], [9.36, 6.428, 15.333], [10.446, 3.807, 23.764], [5.198, 9.372, 21.951], [7.99, 10.262, 15.544], [5.104, 1.626, 19.559], [5.167, 6.92, 19.658], [7.201, 9.465, 18.493], [7.012, 4.108, 18.35], [6.96, 5.366, 20.014], [10.45, 6.617, 23.707], [3.45, 1.367, 23.713], [1.699, 4.12, 21.949], [3.268, 9.471, 18.48], [10.447, 9.746, 17.97], [8.701, 9.375, 21.947], [1.701, 1.394, 21.759], [8.702, 6.646, 21.753], [8.699, 2.654, 23.333], [10.45, 9.059, 23.765], [8.931, 1.781, 19.66], [6.946, 3.805, 23.76], [5.196, 1.392, 21.753], [6.95, 1.365, 23.704], [8.621, 6.704, 19.601], [1.835, 6.718, 19.627], [5.199, 6.643, 21.755], [6.662, 0.185, 20.018], [5.197, 2.655, 23.334], [8.698, 4.124, 21.946], [8.704, 1.396, 21.751], [10.448, 5.24, 22.239], [1.701, 6.642, 21.755], [6.949, 10.489, 22.238], [9.854, 9.603, 16.117], [3.449, 3.808, 23.766], [2.238, 6.118, 17.632], [6.948, 5.241, 22.238], [3.449, 10.49, 22.244], [1.36, 8.417, 18.647], [3.427, 0.222, 20.172], [9.083, 8.404, 18.737], [3.47, 5.48, 20.022], [3.312, 2.755, 19.428], [1.702, 9.369, 21.947], [8.7, 7.907, 23.335], [7.006, 2.712, 19.797], [3.449, 6.616, 23.71], [10.449, 1.366, 23.71], [5.196, 4.122, 21.944], [3.474, 8.008, 19.913], [6.949, 9.057, 23.764], [0.126, 2.81, 19.67], [8.03, 4.097, 15.906], [5.272, 5.85, 17.848], [6.648, 0.386, 16.833], [3.473, 4.236, 17.774], [7.277, 8.466, 16.584], [10.471, 5.908, 20.005], [8.152, 5.848, 17.719], [9.475, 2.335, 11.548], [5.041, 7.807, 14.605], [5.246, 8.578, 18.243], [6.019, 6.35, 13.169], [4.865, 1.631, 16.099], [3.087, 8.884, 10.248], [1.486, 3.115, 14.214], [10.313, 6.088, 13.508], [1.856, 4.964, 12.982], [3.226, 3.122, 15.893], [3.03, 8.42, 14.184], [7.746, 3.074, 12.942], [8.675, 1.615, 15.459], [9.075, 3.11, 12.61], [2.388, 6.999, 16.553], [1.687, 0.401, 18.033]]}, "structure_after_r2SCAN": {"cell_angstrom": [10.5, 10.5, 29.0], "elements": "O O O O O O O O O Si O O Si Si O Si Si Si O O O O O O O Si O O O O O Si O O O O O O O O O O Si Si Si O Si O O O Si O O O Si Si O O Si Si Si O Si O Si Si O O Si O Si Si O Hf O O Hf Hf Hf O O Hf Hf O O O O Hf O O O O Hf Hf Hf Hf Hf O O O O Hf Hf O O O Hf O Hf O O O Hf Hf O O Hf O O Hf O Hf O O O Hf Hf O O O O O O Hf O O O O O O O O O O Dy O O O O O O Dy Dy O Dy Dy O O Dy O O B B O", "tags": "01101110110101000101001000100111001000011100110111111101000100000100111121112212122111121122111111222112222212221121222222121221111122122212111111111111111111111111", "positions_angstrom": [[2.528, 2.356, 7.772], [2.335, 6.124, 10.468], [5.447, 4.39, 12.471], [9.384, 2.866, 5.499], [9.861, 3.944, 13.179], [1.177, 2.124, 10.068], [6.615, 10.124, 13.599], [5.701, 1.542, 8.157], [4.067, 1.026, 9.96], [3.053, 7.283, 9.591], [9.777, 0.232, 5.769], [9.67, 7.97, 10.276], [1.121, 2.605, 8.546], [6.142, 2.959, 12.35], [4.651, 5.591, 5.229], [5.046, 5.304, 8.383], [5.757, 1.38, 6.544], [9.394, 9.516, 9.819], [10.267, 6.33, 7.584], [9.188, 5.408, 9.806], [6.161, 8.542, 7.887], [0.676, 4.146, 8.389], [1.346, 7.45, 12.497], [8.3, 8.687, 6.217], [2.06, 7.514, 8.37], [2.782, 2.344, 6.153], [5.474, 9.195, 10.316], [6.246, 7.569, 5.444], [6.214, 5.723, 7.352], [7.789, 9.719, 9.944], [10.298, -0.002, 10.706], [8.63, 6.744, 10.564], [2.756, 3.814, 5.465], [6.211, 10.37, 6.07], [6.098, 2.22, 10.89], [10.495, 1.789, 7.704], [9.468, 9.701, 8.223], [2.093, 6.323, 6.06], [4.251, 1.66, 5.931], [3.805, 6.802, 12.482], [4.051, 10.508, 14.611], [4.143, 10.124, 12.208], [6.706, 8.83, 6.39], [8.045, 3.649, 6.085], [2.356, 6.215, 12.084], [0.013, 3.342, 15.853], [3.29, 5.213, 6.048], [6.499, 6.171, 15.106], [1.124, 1.459, 12.65], [4.54, 6.633, 9.24], [8.957, 3.025, 15.982], [5.21, 3.879, 9.232], [5.344, 1.873, 13.371], [8.377, 6.488, 12.142], [1.117, 7.121, 7.099], [4.131, 10.008, 10.572], [1.428, 1.684, 5.504], [7.371, 4.934, 5.257], [9.78, 4.975, 8.351], [0.29, 1.464, 11.283], [6.162, 5.963, 5.746], [6.855, 2.518, 6.109], [9.676, 9.382, 6.652], [8.59, 4.231, 7.525], [10.389, 1.69, 6.073], [6.671, 8.655, 9.439], [3.717, 4.89, 7.578], [0.492, 8.458, 6.407], [7.955, 5.815, 15.765], [7.166, 7.174, 9.939], [5.208, 2.228, 9.537], [5.123, 0.207, 13.396], [3.144, 9.132, 23.41], [1.37, 1.661, 19.341], [10.201, 0.303, 19.758], [5.129, 3.16, 17.535], [1.395, 2.732, 22.98], [1.395, 7.981, 22.978], [5.353, 7.585, 16.119], [6.647, 6.692, 23.347], [1.557, 6.968, 15.009], [3.144, 5.317, 21.88], [4.895, 7.98, 22.979], [3.066, 8.143, 16.331], [6.67, 7.987, 19.549], [4.163, 0.682, 17.623], [8.37, 3.051, 17.569], [10.148, 10.567, 21.879], [8.51, 0.448, 17.881], [9.168, 6.593, 15.169], [10.143, 3.882, 23.404], [4.894, 9.447, 21.591], [7.825, 10.369, 15.249], [4.818, 1.715, 19.227], [4.888, 7.013, 19.311], [6.944, 9.553, 18.158], [6.719, 4.202, 18.065], [6.653, 5.465, 19.696], [10.146, 6.693, 23.346], [3.146, 1.442, 23.353], [1.396, 4.196, 21.588], [3.012, 9.552, 18.114], [10.201, 9.812, 17.632], [8.397, 9.451, 21.587], [1.397, 1.47, 21.398], [8.398, 6.722, 21.392], [8.395, 2.73, 22.973], [10.146, 9.134, 23.404], [8.628, 1.844, 19.301], [6.642, 3.881, 23.4], [4.892, 1.468, 21.392], [6.646, 1.441, 23.344], [8.341, 6.8, 19.267], [1.546, 6.799, 19.265], [4.895, 6.719, 21.395], [6.401, 0.285, 19.673], [4.893, 2.731, 22.974], [8.394, 4.199, 21.585], [8.4, 1.471, 21.391], [10.144, 5.316, 21.878], [1.398, 6.718, 21.395], [6.645, 10.564, 21.878], [9.665, 9.673, 15.773], [3.145, 3.884, 23.406], [1.961, 6.19, 17.272], [6.644, 5.316, 21.878], [3.145, 10.566, 21.884], [1.11, 8.476, 18.246], [3.126, 0.286, 19.812], [8.824, 8.49, 18.42], [3.17, 5.557, 19.664], [3.014, 2.826, 19.098], [1.398, 9.445, 21.586], [8.396, 7.983, 22.975], [6.72, 2.812, 19.498], [3.145, 6.691, 23.35], [10.145, 1.442, 23.35], [4.892, 4.197, 21.584], [3.185, 8.083, 19.547], [6.646, 9.132, 23.404], [-0.177, 2.864, 19.328], [7.892, 4.205, 15.527], [5.004, 5.924, 17.519], [6.437, 0.499, 16.492], [3.209, 4.331, 17.486], [7.056, 8.569, 16.281], [10.182, 5.992, 19.656], [7.874, 5.907, 17.43], [9.414, 2.318, 11.47], [4.916, 7.94, 14.282], [4.983, 8.672, 17.902], [5.942, 6.402, 12.915], [4.686, 1.755, 15.804], [3.061, 8.832, 10.2], [1.343, 3.106, 14.097], [10.297, 6.145, 13.459], [1.803, 4.934, 12.892], [3.019, 3.194, 15.637], [2.884, 8.494, 13.846], [7.668, 3.144, 12.798], [8.531, 1.713, 15.16], [9.0, 3.151, 12.485], [2.108, 7.085, 16.212], [1.431, 0.479, 17.668]]}, "notes_on_the_results": {"known_limit": "Where our DFT code holds a lanthanide's 4f shell in the core, it uses pslibrary's PAW files with an added f projector. That projector was set by agreement with VASP, so a repeat in VASP isn't wholly independent. "}, "run_times": ["melt and quench of 2 cells with the learned potential PET-MAD, 64 runs (164 atoms): 3,274 to 5,510 s each on 4 vCPUs (AMD EPYC).", "r²SCAN relaxation in our DFT code, 128 runs (164 atoms): 138 to 979 s each on 16 vCPUs (AMD EPYC, Intel Xeon).", "HSE06 single point in our DFT code, 4 runs (164 atoms): 504 to 807 s each on 16 vCPUs (AMD EPYC)."]}